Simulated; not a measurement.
{"step": "CoCp(CO)2* → Co(CO)2* + (Cp)*", "covered_by": "(Cp)*, 5 in the cell, or 3.4 a nm²", "abbreviations": {"Cp": "cyclopentadienyl, C5H5"}, "face": "CoSi₂(111)", "about": "Part of a network of reactions for the thermal atomic layer deposition of CoSi2 on itself. The slab was cut from the crystal at rev-vdW-DF2's lattice (a = 5.349 Å), and is 10.7 Å thick, with its lowest 50% of atoms held and Si outermost. In rev-vdW-DF2 it had the lowest surface energy of 18 endings of 9 low-index faces that aren't polar, each in its smallest cell, at chemical potentials midway between those of the film's equilibria with its two neighbouring solids. In rev-vdW-DF2's tests of this slab with Cl, CO and an adatom, a finer k-mesh than the energies' moved an energy of adsorption by up to 0.02 eV (1.6%), a wider cell (where the site was the same) by 0.01 eV (1.2%), and more held layers by 0.09 eV (7.5%), where the percentages are of those energies' mean size.", "method": "Plane-wave PAW DFT in our DFT code. rev-vdW-DF2 made the structures and vibrations, from starts that learned potentials proposed, and r²SCAN+rVV10, optB88-vdW and RPBE are single points on those structures. optB88-vdW is close kin to rev-vdW-DF2, so their agreement shows little. RPBE has no dispersion, so it binds large fragments too weakly, to the slab and to each other. A star marks what is adsorbed. Energies are electronic, with no zero-point energy unless they say so. PET-MAD ran with D3 dispersion. The slab is Co48Si96, with its lowest 72 atoms held, in a cell of 1.49 nm² by 30 Å, with a dipole correction. Its k-mesh is 2×2 shifted for structures and 3×3 shifted for energies, which are extrapolated from a Gaussian smearing of 0.2 eV. Each energy had a search for lower electronic states. rev-vdW-DF2's also tested for a magnet, and the other methods have spin only where it found one. In a bond or a structure the slab's atoms are marked (s) and the layer's (l), and z is from the slab's highest atom under the layer alone. Atoms count as bonded within 1.22 times the sum of their covalent radii plus 0.1 Å, and hollows of different stacking aren't told apart. Wavenumbers are with the slab held still, so by the reduced mass the stretch of a bond to one of its atoms is too low, by up to about half where that atom is much the lighter. The layer is held still too, so the stretch of a heavy atom's bond to one of its light atoms can be several times too low. The layer's copies are spectators, and whatever the equation names is added to them. Every structure has that same count, which stay whole on the slab but are arranged anew, and its energy is taken against the layer alone, as its own search arranged it, which needn't be the lowest way. What is added can squeeze the spectators into the rest of a small cell, which can cost more than on a wide face at this coverage. Only a metal atom that is added, bare or in a complex, may bond to spectators, and not if one of its ligands is their like. Any other bond to one counts as another species, and so as another step. Whether such a layer would form, or last at a process's temperature, isn't tested here. Each reactant and product is at its lowest found, in a cell of its own with the whole layer. But CoCp(CO)2* was sought by landing the free molecule, so a lower form may lie behind a barrier. A path may pass through such a form, and the values still count from the given one.", "the_layer_alone_in_rev-vdW-DF2": {"copies_by_their_bonds": {"C to 1 Si": 2, "C to 1 Co (×2); C to 1 Si": 2, "C to 1 Si (×3)": 1}}, "search": "The learned potential PET-MAD began 32 scans, tried tops in 128 further arrangements of the spectators, and refined the lowest. Another search began from a low pose of CoCp(CO)2* that DFT had relaxed. DFT tried only the lowest few paths, and a lower one may exist. Moves between sites, of the spectators too, are taken to be faster than the step.", "known_errors": ["Against 15 barriers of small molecules on Ru, Rh, Ir and NiAl, derived from measurements (three are those of functionals that match molecular beams, one of them RPBE), the mean absolute error was 0.41 eV (46% of the mean size) in rev-vdW-DF2, 0.50 (55%) in r²SCAN+rVV10, 0.35 (39%) in optB88-vdW and 0.16 (18%) in RPBE. On average rev-vdW-DF2 put the 7 from the gas 0.56 eV (77%) too low, the 5 splittings on the surface 0.29 eV (31%) too low and the 3 recombinations 0.28 eV (22%) too high. In rev-vdW-DF2, 29 differences between them of over 0.2 eV (0.87 on average) were 58% off, and 86% had the right sign. So rev-vdW-DF2 missed our pass mark (0.2 eV and 25%, with differences under 50% off and 85% right in sign). RPBE met it. Trends between faces are barely tested. No measured case had a halogen, a precursor or a large ligand, or was on Mo or a silicide.", "In all 26 whole reactions that were checked against tabulated enthalpies (of metal halides, carbonyls and RuO₄), all four methods put the way from the gaseous precursor to the film too far uphill, by a mean 1.6 to 1.9 eV a molecule (47% to 57% of the mean size). Their spread doesn't show this error, and how it's shared among the steps is unknown.", "That check is of clean faces. Among spectators only two values were checked, water's binding among O on Ru and CO's barrier to burning among O on Rh (with 0.44 of a layer, against the measured 0.5), and the mean absolute error was 0.18 eV (20% of the mean size) in rev-vdW-DF2, 0.33 (37%) in r²SCAN+rVV10, 0.18 (21%) in optB88-vdW and 0.27 (30%) in RPBE. These are too few for a pass.", "A lower arrangement may exist. A fragment that is no step's reactant has seldom had such a start.", "Of 161 random states and tops on covered faces, a search twice as long from another seed found one lower by over 0.1 eV for 29 (18%), by 1.12 eV at most, and only a higher one for 25. It found one for 1 of the 2 that had none.", "In 14 random cases with no spin in the narrower cells, VASP's r²SCAN+rVV10 gave the saddles' heights over their two ends within 0.008 eV of this program's on average (1.0% of their mean size), and 0.04 eV at worst."], "outcome": "The top is a saddle that was converged on DFT's forces, with a negative curvature along its mode. DFT relaxations from its two sides gave the structures before and after it. Those could stop at 0.05 eV/Å, so either may be a shelf and no true minimum. It's the highest point of a path of several stages, not all of which DFT followed. The reactants are still whole on both sides of this saddle, so it only changes how they're bound. A further search went on from there towards the products, and its top lies 0.34 eV lower in rev-vdW-DF2.", "top_above_the_reactants_eV": {"covered": {"rev-vdW-DF2": 1.96, "r²SCAN+rVV10": 2.12, "optB88-vdW": 1.79, "RPBE": 2.83, "range": "1.04 eV, 48% of their mean size (0.33 eV without RPBE)"}, "clean": {"rev-vdW-DF2": 0.69, "r²SCAN+rVV10": 0.84, "optB88-vdW": 0.72, "RPBE": 0.81}}, "top_above_the_free_molecule_eV": {"covered": {"rev-vdW-DF2": 1.31, "r²SCAN+rVV10": 1.35, "optB88-vdW": 0.95, "RPBE": 3.26, "range": "2.31 eV, 134% of their mean size (0.40 eV without RPBE)", "signs": "agree"}, "clean": {"rev-vdW-DF2": -0.64, "r²SCAN+rVV10": -0.79, "optB88-vdW": -0.6, "RPBE": 0.86}}, "rise_of_the_top_from_the_clean_face_eV": {"rev-vdW-DF2": 1.95, "r²SCAN+rVV10": 2.14, "optB88-vdW": 1.55, "RPBE": 2.4, "range": "0.85 eV, 42% of their mean size (0.59 eV without RPBE)", "signs": "agree"}, "rates": {"about": "By transition-state theory, at kT/h over the highest in free energy of the top and the two sides, with no tunnelling, diffusion or count of equivalent paths. Where two fragments meet, a constant is per site, and is to be multiplied by both coverages. The adsorbate's atoms vibrate harmonically on a rigid slab, with imaginary modes and those under 50 cm⁻¹ raised to that, which understates the entropy of what is loosely bound. They leave out the layer's own vibrations and the entropy of its arrangements. The products apart have no energy here, so no rise to them is counted.", "°C": [200, 300, 400], "forward": {"rev-vdW-DF2_zero_point_change_to_the_top_eV": -0.1, "rev-vdW-DF2_prefactor_over_the_top_at_300_°C_per_s": "4.7e+11", "log10_rate_constant_per_s": {"rev-vdW-DF2": [-8.2, -4.7, -2.2], "r²SCAN+rVV10": [-9.9, -6.1, -3.4], "optB88-vdW": [-6.4, -3.2, -1.0], "RPBE": [-17.5, -12.3, -8.7], "range": [11.1, 9.1, 7.7], "range_without_RPBE": [3.5, 2.9, 2.4]}}, "from_the_gas": {"about": "Of an ideal gas that is trapped at every collision, and then either leaves or takes this step, on 15 sites a nm². It assumes a free way to where the path begins, which may be a ready hole in the layer, so the real chance may be orders of magnitude lower.", "collisions_per_site_and_s_at_10_Pa": [6000.0, 5500.0, 5000.0], "log10_chance_per_collision_if_the_way_in_is_free": {"rev-vdW-DF2": [-19.2, -16.7, -14.8], "r²SCAN+rVV10": [-19.6, -17.0, -15.1], "optB88-vdW": [-15.3, -13.5, -12.1], "RPBE": [-39.9, -33.8, -29.4], "range": [24.6, 20.3, 17.3], "range_without_RPBE": [4.3, 3.5, 3.0]}}}, "in_rev-vdW-DF2": {"apart": {"CoCp(CO)2*": "it lies clear of the slab"}, "along_the_path": {"before": {"eV_against_the_top_on_the_structures_mesh": -1.14, "parting_Co1–C8_Å": 2.1, "bonded": "Co to 1 Co and 1 Si; C to 1 Co"}, "top": {"eV_against_the_top_on_the_structures_mesh": 0.0, "parting_Co1–C8_Å": 2.08, "bonded": "Co to 1 Co and 1 Si; C to 1 Co"}, "after": {"eV_against_the_top_on_the_structures_mesh": -0.41, "parting_Co1–C8_Å": 2.26, "bonded": "Co to 1 Co and 3 Si; C to 1 Si"}}, "at_the_top": {"bonds_to_the_slab_Å": {"Co1–Si(s)": [2.23], "Co1–Co(s)": [2.54], "C12–Co(s)": [2.0]}, "own_bonds_Å": {"C2–C4": 1.44, "C4–C6": 1.37, "Co1–C8": 2.08, "C6–C8": 1.47, "C2–C10": 1.39, "C8–C10": 1.45, "Co1–C12": 1.84, "C12–O13": 1.19, "Co1–C14": 1.76, "C14–O15": 1.16}, "bader_charge_e": -0.56, "bader_charges_e": {"Co1": 0.41, "C2": -0.04, "C4": -0.04, "C6": -0.05, "C8": -0.15, "C10": -0.09, "C12": 0.62, "O13": -1.12, "C14": 0.86, "O15": -1.14}, "work_function_eV": {"the_layer_alone": 4.11, "with_it": 4.53}, "wavenumbers_cm-1": "86i 58 62 76 91 98 105 135 142 168 205 216 306 334 377 391 458 485 525 556 599 720 730 786 794 814 857 890 967 994 1022 1060 1103 1232 1283 1332 1385 1480 1716 1918 3079 3092 3111 3129 3139", "to_the_nearest_spectators_Å": ["H3–H(l) 2.26", "O15–H(l) 2.27", "H9–C(l) 2.50"], "structure_Å": "Co1 0.00 0.00 1.71; C2 -2.21 -0.51 4.14; H3 -3.18 -0.05 4.32; C4 -1.11 -0.54 5.05; H5 -1.11 -0.12 6.06; C6 -0.05 -1.16 4.44; H7 0.94 -1.35 4.87; C8 -0.44 -1.52 3.07; H9 -0.05 -2.42 2.60; C10 -1.83 -1.13 2.95; H11 -2.49 -1.36 2.11; C12 -1.27 1.32 1.55; O13 -1.84 2.10 2.25; C14 1.17 0.73 2.80; O15 2.03 1.09 3.51; Co(s) -1.28 0.73 -0.36; Si(s) -0.25 -1.34 -0.05; H(l) -5.10 -1.18 4.73; H(l) 1.38 3.15 2.79; C(l) -0.65 -4.67 3.52"}}, "notes": ["CoCp(CO)2* is bound differently on the clean face (Co to 1 Co and 1 Si; C to 1 Co), so the two faces' values are of unlike states.", "In RPBE the reactant lies above the free molecule at this structure, so barriers and rates from that state mean little there."], "run_times": ["a search for a fragment's layers with the learned potential PET-MAD (244 atoms): 6,794 s on 16 vCPUs (AMD EPYC).", "anneals by molecular dynamics, and relaxations with a learned potential, and not DFT (194 atoms): 137 s on one shared H100.", "relaxations with a learned potential, and not DFT (194 atoms): 3 s on one shared H100.", "rev-vdW-DF2 relaxation of a slab in our DFT code, 5 runs (194 atoms): 466 to 701 s each on 16 vCPUs (AMD EPYC, Intel Xeon).", "rev-vdW-DF2 single point on a slab in our DFT code, with a search for lower electronic states, 2 runs (194 atoms): 76 to 832 s each on 16 vCPUs (AMD EPYC).", "a search for a fragment's poses with the learned potential PET-MAD (159 atoms): 2,742 s on 16 vCPUs (AMD EPYC).", "a search for a step's saddles with the learned potential PET-MAD, 4 runs (159 to 209 atoms): 6,950 to 11,495 s each on 16 vCPUs (AMD EPYC, Intel Xeon).", "a search for a fragment's poses among spectators with the learned potential PET-MAD (209 atoms): 7,524 s on 16 vCPUs (Intel Xeon).", "rev-vdW-DF2 search for a saddle and its ends in our DFT code, with the learned potential PET-MAD choosing the steps, 3 runs (209 atoms): 9,717 to 14,647 s each on 16 vCPUs (AMD EPYC, Intel Xeon).", "r²SCAN+rVV10 single point on a slab in our DFT code, with a search for lower electronic states (194 atoms): 447 s on 16 vCPUs (AMD EPYC).", "optB88-vdW single point on a slab in our DFT code, with a search for lower electronic states (194 atoms): 108 s on 16 vCPUs (AMD EPYC).", "RPBE single point on a slab in our DFT code, with a search for lower electronic states (194 atoms): 113 s on 16 vCPUs (AMD EPYC).", "rev-vdW-DF2 single point on a slab in our DFT code, with a search for lower electronic states (209 atoms): 539 s on 32 vCPUs (Intel Xeon).", "r²SCAN+rVV10 single point on a slab in our DFT code, with a search for lower electronic states (209 atoms): 344 s on 32 vCPUs (Intel Xeon).", "optB88-vdW single point on a slab in our DFT code, with a search for lower electronic states (209 atoms): 92 s on 32 vCPUs (Intel Xeon).", "RPBE single point on a slab in our DFT code, with a search for lower electronic states (209 atoms): 48 s on 32 vCPUs (AMD EPYC).", "rev-vdW-DF2 force constants of an adsorbate by finite differences in our DFT code, 3 runs (209 atoms): 1,393 to 3,021 s each on 16 vCPUs (Intel Xeon)."]}